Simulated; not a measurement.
{"formula": "V4O5(AsO4)2", "space_group": "P1", "property": "refractive index and optical absorption", "method": {"name": "r²SCAN by independent particles, moved to HSE06's gap, without excitons, local fields, phonons or spin–orbit coupling", "program": "dft", "known_error": "We have no test on magnets, and in our tests on 54 other crystals with direct gaps over 1.2 eV, it missed the refractive index measured below the gap by 3% on average."}, "notes": ["The onsets share the error of HSE06's gap. In our tests on seven magnetic oxides of Ti or V, HSE06's gap was 0.9 to 2.2 eV wider than the measured one.", "The remaining notes are on the crystal's structure and ground state.", "r²SCAN can choose the wrong magnetic order, or give one to a crystal that really has none."], "caution": "Some of these results are doubtful; see the notes after them.", "values": {"refractive_index_at_long_wavelengths": 2.24, "electronic_permittivity": 5.0, "refractive_index_at_589_nm": 2.38, "refractive_index_at_589_nm_by_polarisation": {"at 47° from b": 2.25, "at 35° from c": 2.37, "at 49° from b": 2.51}, "birefringence_at_long_wavelengths": 0.16, "birefringence_at_589_nm": 0.252, "abbe_number": 8.2, "onset_of_direct_absorption_at_1_per_μm_eV": 2.83, "onset_above_band_gap_eV": 0.02, "onset_of_direct_absorption_at_10_per_μm_eV": 3.08, "direct_absorption_at_589_nm_per_μm": 0, "efficiency_of_an_ideal_solar_cell_0.5_μm_thick_by_direct_absorption_percent": 6.6}, "structure": {"cell": {"a": 4.938, "b": 4.955, "c": 8.803, "alpha": 79.54, "beta": 89.58, "gamma": 80.66}, "sites": [["V", "1a", 0, 0, 0], ["V", "1a", 0.1971, 0.1664, 0.3865], ["V", "1a", 0.4942, 0.2846, 0.7416], ["V", "1a", 0.7703, 0.8267, 0.3251], ["As", "1a", 0.5175, 0.4963, 0.0959], ["As", "1a", 0.952, 0.7339, 0.685], ["O", "1a", 0.0302, 0.039, 0.2126], ["O", "1a", 0.1922, 0.619, 0.0416], ["O", "1a", 0.2384, 0.1371, 0.895], ["O", "1a", 0.2866, 0.6481, 0.7305], ["O", "1a", 0.3799, 0.2028, 0.5835], ["O", "1a", 0.4669, 0.8062, 0.4063], ["O", "1a", 0.5186, 0.266, 0.2646], ["O", "1a", 0.6775, 0.7675, 0.1193], ["O", "1a", 0.6867, 0.326, 0.9636], ["O", "1a", 0.7923, 0.9296, 0.8109], ["O", "1a", 0.8051, 0.4628, 0.6663], ["O", "1a", 0.9364, 0.9455, 0.5045], ["O", "1a", 0.9975, 0.4849, 0.3652]], "relaxed_in": "r²SCAN", "starting_structure": "a calculated one from the Materials Project"}, "ground_state": {"method": "r²SCAN", "program": "dft", "energy_above_hull_meV_per_atom": 22, "magnetic_order": "antiferromagnetic", "kind_of_order_is_decided_in_this_method": false}, "notes_on_the_results": {"notes": ["Every transition is moved up by 2.01 eV, which makes the least direct gap 2.83 eV, as in HSE06. That is also its band gap, to within 0.02 eV.", "The transition across r²SCAN's least direct gap is weak: its Kane energy 2|p|²/m is 0.03 eV, as a mean over polarisations. No transition at that point up to 3.0 eV higher has a mean Kane energy of 1 eV.", "Some polarisation reaches 1 per μm at 2.83 eV, and at 3.10 eV all of them do, a spread of 0.27 eV. The first polarisation lies at 50° from b and the last at 46° from c, 87° apart.", "Up to 10 eV, the mean ε₂, smoothed, has peaks of 3.7 at 3.2 eV, 4.7 at 3.8 eV and 5.2 at 7.3 eV.", "Sunlight (AM1.5G) offers 3.0 mA/cm² above the band gap of 2.82 eV, of which a film 500 nm thick on a mirror, with no reflection at its front, absorbs 2.8. With only the radiative loss of a perfect absorber with that gap, a film's efficiency would be 6.6%. That is as uncertain as the absorption near the edge.", "The shift exceeds the gap that it corrects, so the strength of the absorption near the edge is uncertain. Where that absorption is strong, the index is uncertain too, even at long wavelengths. In a magnet one shift for all transitions is crude, and those within an ion's own shell, which colour many such crystals, are missing.", "The remaining notes are on the crystal's structure and ground state.", "The magnetic order is undecided, since the lowest states are too close to rank with confidence.", "The gap depends on the order: in r²SCAN and on the same k-points, another state, with a net moment of 4.0 μB per formula unit, has a gap that is 0.09 eV narrower.", "Without a U, the gap in r²SCAN of a compound with moments on an open d shell can be several times too narrow."]}, "run_times": {"this_property": ["HSE06 single point with band energies (38 atoms, 24 k-points, bands at 4 k-points, spin-polarised): 97 s on 32 vCPUs (AMD EPYC).", "r²SCAN single point with independent-particle optics, 2 runs (38 atoms, 128 k-points, spin-polarised): 2.0 min (1 k-point for the optics, 87 empty bands) and 43 min (138 empty bands) on 16 vCPUs (AMD EPYC).", "Together these used 13 vCPU-hours."]}}